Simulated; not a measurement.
{"formula": "C8H4O4Sn", "space_group": "C2", "property": "band gap under pressure", "method": {"name": "r²SCAN+rVV10, from cells of slightly less and more volume with the shape and atoms relaxed, at 0 K", "program": "dft", "known_error": "In our tests of r²SCAN on nine mostly stiff crystals without moments, the gap's dE/d ln V was on average 1.0 eV from the measured one and its dE/dP 7 meV per GPa, though a soft crystal's error per GPa can be many times that."}, "notes": ["Its molecules, chains or layers are only weakly bound to one another, so the modulus, and any slope per GPa, is rough.", "The slopes leave out spin–orbit coupling, which can change them.", "The remaining notes are on the crystal's structure and ground state.", "The gap in r²SCAN+rVV10 is typically 20 to 30% too narrow, by our tests."], "values": {"gap_slope_with_pressure_meV_per_GPa": -93.4, "gap_slope_with_log_volume_eV": 1.45, "least_direct_gap_slope_with_log_volume_eV": 1.5, "hydrostatic_bulk_modulus_GPa": 15.5}, "structure": {"cell": {"a": 14.114, "b": 4.783, "c": 12.671, "beta": 118.56}, "sites": [["Sn", "4c", 0.1362, -0.0147, 0.045], ["H", "4c", 0.0849, 0.0389, 0.6417], ["H", "4c", 0.0999, 0.2273, 0.473], ["H", "4c", 0.2079, 0.6442, 0.296], ["H", "4c", 0.247, 0.0349, 0.4395], ["C", "4c", 0.0199, 0.3993, 0.1557], ["C", "4c", 0.02, 0.9506, 0.6536], ["C", "4c", 0.0401, 0.6277, 0.244], ["C", "4c", 0.0428, 0.739, 0.7377], ["C", "4c", 0.0839, 0.057, 0.4101], ["C", "4c", 0.1445, 0.7332, 0.3102], ["C", "4c", 0.1572, 0.6424, 0.8043], ["C", "4c", 0.1663, 0.9492, 0.3916], ["O", "4c", 0.0736, 0.2927, 0.8946], ["O", "4c", 0.0969, 0.3326, 0.1366], ["O", "4c", 0.1935, 0.4832, 0.7549], ["O", "4c", 0.2189, 0.742, 0.9101]], "relaxed_in": "r²SCAN+rVV10", "starting_structure": "a measured one from the Crystallography Open Database"}, "ground_state": {"method": "r²SCAN+rVV10", "program": "dft", "energy_above_hull_meV_per_atom": 233, "band_gap_eV": 2.63, "band_gap_with_spin_orbit_eV": 2.63, "magnetic_order": "none"}, "notes_on_the_results": {"notes": ["With 2% less and more volume (steps of 0.02 in ln V), and the shape and atoms relaxed, the pressure changes by +0.34 and −0.28 GPa, which is a bulk modulus of 15.5 GPa. Each 1% of volume changes a by 0.08%, b by 0.40% and c by 0.42%, and the angles too.", "The r²SCAN+rVV10 gap changes by −29 meV when squeezed and by +29 meV when stretched, so dE/d ln V is 1.45 eV and dE/dP is −93.4 meV per GPa.", "The least direct gap changes by −30 meV when squeezed and by +30 meV when stretched, so its dE/d ln V is 1.50 eV and its dE/dP is −96.7 meV per GPa."]}, "run_times": {"this_property": ["r²SCAN+rVV10 relaxation in a fixed cell, 7 runs (34 atoms, 108 k-points): from 22 s (1 step) to 76 s (8 steps) on 16 vCPUs (AMD EPYC), summing to 5.8 min.", "r²SCAN+rVV10 single point with band energies, 3 runs (34 atoms, 30 k-points, bands at 29 k-points): 9 to 14 s each on 16 vCPUs (AMD EPYC), summing to 37 s.", "Together these used 1.7 vCPU-hours."]}}